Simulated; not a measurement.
{"property": "capture of carriers at a defect's level", "host": "In₀.₅Ga₀.₅As, with In and Ga in alternate (001) planes (the real alloy is mostly random)", "formula": "InGaAs2", "space_group": "P-4m2", "defect": "Tc on a site of Ga", "symbol": "Tc_Ga", "level": "(+1/0)", "series": ["Capture at the levels of Tc_Ga in In₀.₅Ga₀.₅As, with In and Ga in alternate (001) planes (the real alloy is mostly random)", "Capture at the (+1/0) level of Tc_Ga in In₀.₅Ga₀.₅As, with In and Ga in alternate (001) planes (the real alloy is mostly random), alone and with a neighbouring defect", "Capture at the (+1/0) level of defects on a site of Ga in In₀.₅Ga₀.₅As, with In and Ga in alternate (001) planes (the real alloy is mostly random)", "Capture at the (+1/0) level of Tc on a cation's site, in several hosts"], "method": "Every value is calculated by DFT, and not measured, in our plane-wave PAW DFT code. Each is under its method's name: the screened hybrid HSE06; DD-r²SCAN, which is r²SCAN with a share of 1/ε∞ = 0.086 of unscreened exact exchange; the middle-range hybrid HISS; or plain r²SCAN, whose gap is too narrow. The cell has 216 sites, on r²SCAN's lattice, with one mean-value k-point and smooth cutoffs centred on 330 eV (HSE06 and HISS) and 480 eV (DD-r²SCAN and r²SCAN). The defect's runs and the band edges take large frozen cores for As. Each charge's start came from a search of many sites, shapes and spins in r²SCAN and HSE06. HSE06 relaxed those starts. To find two states that a downhill path joins, one charge's structure is then given the other charge and relaxed. Each method relaxed both states at those spins, and followed each along the line through the minima, with closed shells kept unpolarised. Lower electronic states were searched for at both minima's structures, and not at the other points. The points take a looser SCF tolerance than the default, which moved a test's energy by under 0.2 meV. Where the carrier leaves its orbital on the defect, the difference of the two curves is extended as a straight line. Levels have Kumagai and Oba's correction (Phys. Rev. B 89, 195205), and count from that method's own band edges. The ions beyond the cell are added, as a second vibration that a point charge displaces, to the relaxation energies, Huang–Rhys factors, light, barriers and cross-sections. Cross-sections follow Alkauskas, Yan and Van de Walle (Phys. Rev. B 90, 075202), on each method's anharmonic curves. All take HSE06's electron–phonon coupling with the bands within 26 meV of the edge, uncorrected for the cell's charge, and a point charge's Sommerfeld factor at HSE06's harmonic mean mass. That analysis is by our own code. There is no spin–orbit coupling, dispersion term, vibrational entropy or narrowing of the gap by vibrations.", "lab_check": {"result": "This kind missed most of the marks that were set before it was compared with measurements. Only its levels passed. The figures are HSE06's, mostly for Si, Ge and GaN, and no gate oxide or silicon nitride was checked.", "levels": "Passed in HSE06 and DD-r²SCAN, and missed in the other two. 55 of 57 were found, and missed by 0.13 eV on average (10% of the gap), and by up to 0.67. DD-r²SCAN's missed by 0.13, HISS's by 0.18 and r²SCAN's by 0.28. Differences within a host missed by 0.14 eV, which is 90% of their mean size, though those over 0.2 eV had the right sign in 93% of pairs. The only three in oxides (Ga₂O₃ and ZnO) were all about 0.4 eV too shallow (34 to 71% of their depth). HSE06's gaps of GaN and AlN are 8% too narrow, and the other hybrids' 5 to 16% too wide. Oxides' gaps may be further off.", "relaxation_energies": "Missed. 20 were too large by 0.17 eV on average (53% of the measured mean), as an offset and not a factor, and the other hybrids' were larger still. In GaN about 0.07 eV of that comes from how the measured ones are defined. Changes within a host were good to 28%, and those over 0.1 eV had the right sign in 96% of pairs. Ten phonon energies were 37% too low, largely as they leave out the ions beyond the cell.", "light": "Missed. All 16 energies were too low, by 0.45 eV on average (17%; DD-r²SCAN's missed by 12% and HISS's by 11%) and by up to 1.3 in ZnO, though changes over 0.2 eV within a host all had the right sign. Ten widths in GaN were within 11% on average, but their order was unreliable.", "cross_sections": "Missed badly. 30 of 44 got a value. The 16 that release under three times their relaxation energy were off by a median factor of 10, and by up to 10⁵. The other 14 were off by a median factor of about 6,000, and by up to 10¹⁰ or more, nearly all too low, as were all 7 at attractive centres.", "barriers": "Missed. The cross-sections' own had a value for only 11, which missed by 0.02 eV on average, or as much as their size. Of the 16 classical barriers on the curves, 8 were under 0.1 eV, and the rest were 0.12 to 2.3 eV. So a high barrier or a small cross-section here doesn't show that the real capture is slow."}, "known_error": "A random sample, of 69 levels of 25 defects, was repeated in HSE06 in a cell about twice as large, at one k-point. In gaps over 2 eV the levels moved by 0.3% of the gap on average, the relaxation energies by 1.5% of their mean and the barriers by 5% of theirs. In narrower gaps those were 1.3%, 7% and 27%, the last mostly in a few cases. Cross-sections typically moved under twofold, but at worst by over 10⁵ (in Ge). By the later, fuller set of those repeats, about one in nine distances between the minima, and one in seven Huang–Rhys factors, moved by 10% or more. Searching 26 crossings in all coordinates changed their barriers by about 20% of their mean, and lowered 5 by over 0.1 eV. In a small cell, VASP's HSE06 repeated 172 sums of the two relaxation energies to 0.3% of their mean in the wider gaps, and to 0.5% in the narrower. In one more it ended in another electronic state, and was 55% higher. A barrier that rests on an extended curve is rough. Searching 47 defects again, with three times the random moves, found a state that was over 0.1 eV lower at 5 of their 154 stable charges (3%), all in oxides.", "definitions": "Q is the mass-weighted distance along the straight line from the higher charge's minimum (x = 0) to the lower's (x = 1). A charge's relaxation energy is its energy at the other's structure above its own minimum. Its phonon energy is from the cell's curvature along Q about that minimum, and its Huang–Rhys factor counts the phonons in its relaxation. A barrier on the curves is the least classical energy at which the two states meet, with the carrier at its band's edge. Tunnelling or a crossing off the line can make a real activation energy far lower, and a repulsive centre's field adds to it. Marcus's is (released − λ)²/4λ, for the mean relaxation energy λ, where the two are within twofold. A capture is inverted if it releases more than the final charge's relaxation energy. Light's energies are vertical ones, between the level and that band's edge. They're given where they lie in the gap and both charges keep the carrier on the defect, and don't show that it glows. A width is at half height, for a Gaussian. It takes one vibration along the line for all those in the cell, and so is narrower than they would give wherever soft and stiff ones both take part. A cross-section is for direct capture by many phonons alone, into one final structure, and is the coefficient over √(3kT/m), with the density-of-states mass. It leaves out capture through excited or hydrogen-like states, other vibrations, Auger capture and light, so a real one can be far larger. The carrier is taken to be in its band, though many oxides trap holes by themselves. A host's atom between the sites, with an empty site beside it, has sometimes just swung aside by about 1 Å, with its bonds whole. A small v is a vacancy.", "notes_with_values_in_HSE06_unless_they_name_another_method": ["Some of these results are doubtful; see the notes after them."], "band_gap_eV": {"HSE06": 0.63, "DD-r²SCAN": 0.65, "HISS": 0.95, "r²SCAN": 0.3}, "level_above_valence_band_eV": {"HSE06": 0.26, "DD-r²SCAN": 0.33, "HISS": 0.29, "r²SCAN": 0.19}, "distance_between_the_minima_u½Å": {"HSE06": 1.17, "DD-r²SCAN": 1.14, "HISS": 1.23, "r²SCAN": 1.08}, "longest_move_of_an_atom_Å": {"HSE06": 0.03, "DD-r²SCAN": 0.03, "HISS": 0.03, "r²SCAN": 0.03}, "part_of_each_relaxation_energy_from_ions_beyond_the_cell_eV": 0.02, "states": [{"charge": 1, "net_spin_μB": 1, "structure_in_HSE06": "One Tc lies on a 4-fold site of Ga, with 4 As at 2.41 Å.", "relaxation_energy_eV": {"HSE06": 0.07, "DD-r²SCAN": 0.07, "HISS": 0.08, "r²SCAN": 0.06}, "phonon_energy_meV": {"HSE06": 18, "DD-r²SCAN": 18, "HISS": 19, "r²SCAN": 18}, "Huang_Rhys_factor": {"HSE06": 3.6, "DD-r²SCAN": 3.4, "HISS": 4.1, "r²SCAN": 3.0}}, {"charge": 0, "net_spin_μB": 0, "structure_in_HSE06": "One Tc lies on a 4-fold site of Ga, with 4 As at 2.41 Å.", "relaxation_energy_eV": {"HSE06": 0.08, "DD-r²SCAN": 0.07, "HISS": 0.09, "r²SCAN": 0.06}, "phonon_energy_meV": {"HSE06": 19, "DD-r²SCAN": 19, "HISS": 20, "r²SCAN": 18}, "Huang_Rhys_factor": {"HSE06": 3.6, "DD-r²SCAN": 3.4, "HISS": 4.0, "r²SCAN": 3.0}}], "electron_capture": {"reaction": "Tc_Ga(+1) + e⁻ → Tc_Ga(0)", "centre": "attractive", "energy_released_eV": {"HSE06": 0.37, "DD-r²SCAN": 0.32, "HISS": 0.65, "r²SCAN": 0.11}, "barrier_on_the_curves_eV": {"HSE06": 0.27, "DD-r²SCAN": 0.2, "HISS": 0.84, "r²SCAN": 0.01}, "Marcus's_barrier_eV": {"HSE06": 0.3, "DD-r²SCAN": 0.22, "HISS": 0.94, "r²SCAN": 0.01}, "emitted_light_eV": {"HSE06": 0.3, "DD-r²SCAN": 0.25, "HISS": 0.57}, "its_width_at_0_K_eV": {"HSE06": 0.1, "DD-r²SCAN": 0.09, "HISS": 0.1}, "absorbed_light_that_frees_the_carrier_eV": {"HSE06": 0.45, "DD-r²SCAN": 0.39, "HISS": 0.74, "r²SCAN": 0.17}, "doubts_on_the_cross_section": "In HSE06 the capture releases over three times its relaxation energy, where one vibration gives far too little, and other routes usually take over. The coupling along the line is very weak, as it is where symmetry forbids it, so other vibrations, or a band just past the edge, may carry the capture. An attractive centre often captures much faster through its hydrogen-like states.", "direct_multiphonon_cross_section_at_300_K_cm²": {"HSE06": 1.2e-24, "DD-r²SCAN": 6.5e-24, "HISS": "under 1e-24", "r²SCAN": 7.2e-22}, "in_HSE06": {"coupling_eV_per_u½Å": 0.0, "coupling_taken_at": "Tc_Ga(0)", "Sommerfeld_factor_at_300_K": 2.6, "coefficient_at_300_K_cm³_per_s": 7.3e-17, "cross_section_cm²": {"150 K": "under 1e-24", "450 K": 5.7e-24}}}, "hole_capture": {"reaction": "Tc_Ga(0) + h⁺ → Tc_Ga(+1)", "centre": "neutral", "energy_released_eV": {"HSE06": 0.26, "DD-r²SCAN": 0.33, "HISS": 0.29, "r²SCAN": 0.19}, "barrier_on_the_curves_eV": {"HSE06": 0.12, "DD-r²SCAN": 0.28, "HISS": 0.14, "r²SCAN": 0.07}, "Marcus's_barrier_eV": {"HSE06": 0.11, "DD-r²SCAN": 0.25, "HISS": 0.13, "r²SCAN": 0.07}, "emitted_light_eV": {"HSE06": 0.18, "DD-r²SCAN": 0.26, "HISS": 0.21, "r²SCAN": 0.13}, "its_width_at_0_K_eV": {"HSE06": 0.09, "DD-r²SCAN": 0.09, "HISS": 0.1, "r²SCAN": 0.09}, "absorbed_light_that_frees_the_carrier_eV": {"HSE06": 0.33, "DD-r²SCAN": 0.4, "HISS": 0.38, "r²SCAN": 0.25}, "doubts_on_the_cross_section": "In HSE06 the capture releases over three times its relaxation energy, where one vibration gives far too little, and other routes usually take over. The coupling along the line is very weak, as it is where symmetry forbids it, so other vibrations, or a band just past the edge, may carry the capture.", "direct_multiphonon_cross_section_at_300_K_cm²": {"HSE06": 5.6e-19, "DD-r²SCAN": 1.8e-20, "HISS": 3.5e-19, "r²SCAN": 1.9e-18}, "its_range_among_the_hybrids_in_decades": 1.5, "in_HSE06": {"coupling_eV_per_u½Å": 0.0005, "coupling_taken_at": "Tc_Ga(+1)", "Sommerfeld_factor_at_300_K": 1.0, "coefficient_at_300_K_cm³_per_s": 9.8e-12, "cross_section_cm²": {"150 K": 1.8e-19, "450 K": 1.1e-18}, "its_activation_energy_near_300_K_eV": 0.05}}, "agreement_between_methods": {"the_level_lies": {"in the gap's lower half": "HSE06 and HISS", "in the gap's upper half": "DD-r²SCAN and r²SCAN"}, "the_lower_barrier_on_the_curves_is": {"the hole's": "HSE06 and HISS", "the electron's": "DD-r²SCAN and r²SCAN"}, "the_electron's_capture_is": {"inverted": "HSE06, DD-r²SCAN, HISS and r²SCAN"}, "the_hole's_capture_is": {"inverted": "HSE06, DD-r²SCAN, HISS and r²SCAN"}, "range_of_λ_among_the_hybrids_as_percent_of_its_mean": 21}, "atoms_in_HSE06": {"orbital_that_takes_the_carrier": "By Löwdin's projections at x = 0.5 and one k-point, which can make like atoms differ, it has 63% on Tc1 (mostly d), and 3% on the half of the atoms that is furthest from the defect.", "bonds_and_near_distances_that_change_most_Å_from_+1_to_0": ["As1–In7 2.673 → 2.636", "In6–As1 2.673 → 2.636", "In2–As3 2.670 → 2.636", "As2–In5 2.669 → 2.635", "In1–As4 2.670 → 2.636", "As2–In3 2.669 → 2.636"], "columns": "atom | place at x = 0, in Å from the defect's middle | move to x = 1, in Å | moments at x = 0 and 1, in μB | Bader charges likewise", "nearest_atoms": ["Tc1 | 0.00 0.00 0.00 | 0.00 0.00 0.00 | 0.77 0.00 | 0.47 0.42", "As1 | 0.00 2.01 1.32 | 0.00 0.01 0.02 | 0.01 0.00 | -0.69 -0.70", "As2 | 0.00 -2.01 1.33 | 0.00 0.00 0.01 | 0.01 0.00 | -0.69 -0.70", "As3 | -2.02 0.02 -1.31 | 0.00 0.00 -0.01 | 0.01 0.00 | -0.69 -0.70", "As4 | 2.02 0.02 -1.31 | -0.01 0.00 -0.01 | 0.01 0.00 | -0.69 -0.70", "Ga1 | 4.16 0.01 0.04 | -0.02 0.00 -0.02 | 0.00 0.00 | 0.80 0.80", "Ga2 | -4.16 0.01 0.04 | 0.02 0.00 -0.02 | 0.00 0.00 | 0.80 0.80", "In1 | 2.06 -2.08 -2.96 | 0.01 0.02 0.01 | 0.01 0.00 | 0.83 0.82", "In2 | -2.06 -2.08 -2.96 | -0.01 0.02 0.01 | 0.02 0.00 | 0.83 0.82", "In3 | 2.09 -2.05 2.98 | -0.02 -0.01 -0.02 | 0.02 0.00 | 0.83 0.82", "In4 | 2.06 2.11 -2.96 | 0.01 -0.02 0.02 | 0.01 0.00 | 0.83 0.82", "In5 | -2.10 -2.05 2.98 | 0.02 -0.01 -0.02 | 0.02 0.00 | 0.83 0.82", "In6 | 2.09 2.08 2.98 | -0.02 0.01 -0.02 | 0.02 0.00 | 0.83 0.82", "In7 | -2.09 2.08 2.98 | 0.02 0.01 -0.02 | 0.02 0.00 | 0.83 0.82"]}, "curves_in_HSE06": {"columns": "x | Q in u½Å | the cell's energy in eV above its own minimum, of Tc_Ga(+1) | of Tc_Ga(0). Brackets mark a point that the curve leaves out, as one charge's electrons are changing their state there or before it, and a dash one that wasn't obtained.", "points": ["-7.42 | -8.68 | 2.581 | 3.477", "-5.32 | -6.22 | 1.383 | 2.050", "-3.39 | -3.96 | 0.585 | 1.034", "-1.59 | -1.85 | 0.133 | 0.374", "0.00 | 0.00 | 0.000 | 0.058", "0.50 | 0.58 | 0.014 | 0.015", "1.00 | 1.17 | 0.056 | 0.000", "2.55 | 2.98 | 0.375 | 0.148", "4.09 | 4.79 | 1.006 | 0.615", "5.61 | 6.56 | 1.955 | 1.416", "7.14 | 8.35 | 3.288 | 2.618"]}, "host_crystal": {"primitive_cell_Å": ["4.1530 0.0000 0.0000", "0.0000 4.1530 0.0000", "0.0000 0.0000 5.9224"], "supercell_matrix": [[3, -3, 0], [3, 3, 0], [0, 0, 3]], "nearest_image_Å": 17.6, "means_over_directions_in_HSE06": {"optical_permittivity": 11.64, "static_permittivity": 14.2, "mean_longitudinal_optical_phonon_meV": 32}, "masses_of_one_band_and_valley_in_HSE06": {"electron": {"density_of_states": 0.037, "harmonic_mean": 0.037}, "hole": {"density_of_states": 0.45, "harmonic_mean": 0.088}}}, "notes_on_the_results": {"notes_with_values_in_HSE06_unless_they_name_another_method": ["In this host bonds that should be equal can come out slightly unequal. "]}, "run_times": ["HSE06 relaxation and search for lower electronic states in our DFT code, 3 runs (216 atoms): 42 to 59 s each on one H100.", "HSE06 in our DFT code: both charges' relaxations, the points of both curves, and the searches for lower electronic states (216 atoms): 359 s on one H100.", "HSE06 relaxation of the perfect supercell, and band edges in the primitive cell, in our DFT code (216 atoms): 15 s on one H200.", "HSE06 electron–phonon couplings with the band edges in our DFT code (216 atoms): 271 s on one H100.", "DD-r²SCAN in our DFT code: both charges' relaxations, the points of both curves, and the searches for lower electronic states (216 atoms): 619 s on one H100.", "DD-r²SCAN relaxation of the perfect supercell, and band edges in the primitive cell, in our DFT code (216 atoms): 21 s on one H100.", "HISS in our DFT code: both charges' relaxations, the points of both curves, and the searches for lower electronic states (216 atoms): 624 s on one H100.", "HISS relaxation of the perfect supercell, and band edges in the primitive cell, in our DFT code (216 atoms): 28 s on one H200.", "r²SCAN in our DFT code: both charges' relaxations, the points of both curves, and the searches for lower electronic states (216 atoms): 10,067 s on 32 vCPUs (Intel Xeon).", "r²SCAN relaxation of the perfect supercell, and band edges in the primitive cell, in our DFT code (216 atoms): 124 s on 32 vCPUs (Intel Xeon)."]}